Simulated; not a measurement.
{"formula": "NaMgSnCl6", "space_group": "P-31c", "property": "refractive index and optical absorption", "method": {"name": "r²SCAN+rVV10 by independent particles, moved to HSE06's gap, without excitons, local fields, phonons or spin–orbit coupling", "program": "dft", "known_error": "We have no test on magnets, and in our tests on 54 other crystals with direct gaps over 1.2 eV, it missed the refractive index measured below the gap by 3% on average."}, "notes": ["In a magnet one shift for all transitions is crude, and those within an ion's own shell, which colour many such crystals, are missing.", "The onsets share the error of HSE06's gap. We have no test on such magnets, and in our tests on 44 magnetic insulators of 3d metals HSE06 missed the measured gap by 0.7 eV on average.", "The remaining notes are on the crystal's structure and ground state.", "r²SCAN+rVV10 can choose the wrong magnetic order, or give one to a crystal that really has none."], "caution": "The crystal's structure or ground state is in some doubt; see the notes after the results.", "values": {"refractive_index_at_long_wavelengths": 1.85, "electronic_permittivity": 3.42, "refractive_index_at_589_nm": 1.91, "refractive_index_at_589_nm_by_polarisation": {"across c": 1.92, "along c": 1.87}, "birefringence_at_long_wavelengths": 0.042, "birefringence_at_589_nm": 0.049, "abbe_number": null, "onset_of_direct_absorption_at_1_per_μm_eV": 3.4, "onset_above_band_gap_eV": 2.57, "onset_of_direct_absorption_at_10_per_μm_eV": 4.21, "direct_absorption_at_589_nm_per_μm": 0, "efficiency_of_an_ideal_solar_cell_0.5_μm_thick_by_direct_absorption_percent": 0.3}, "structure": {"cell": {"a": 6.53, "c": 12.08}, "sites": [["Na", "2b", 0, 0, 0], ["Mg", "2c", "1/3", "2/3", 0.25], ["Sn", "2d", "2/3", "1/3", 0.25], ["Cl", "12i", 0.0138, 0.3612, 0.1303]], "relaxed_in": "r²SCAN+rVV10", "starting_structure": "a calculated one from the Alexandria database"}, "ground_state": {"method": "r²SCAN+rVV10", "program": "dft", "energy_above_hull_meV_per_atom": 76, "magnetic_order": "ferromagnetic", "kind_of_order_is_decided_in_this_method": false}, "notes_on_the_results": {"notes": ["Every transition is moved up by 0.76 eV, which makes the least direct gap 3.27 eV, as in HSE06. The band gap in HSE06 is 0.83 eV, and without a phonon or the flip of a spin nothing is absorbed between the two.", "The transition across r²SCAN+rVV10's least direct gap, at Γ, is weak: its Kane energy 2|p|²/m is 0.46 eV, as a mean over polarisations (0.00 across c and 1.4 along c). The first transition at that point whose mean Kane energy is 1 eV or more lies 0.23 eV higher.", "Some polarisation reaches 1 per μm at 3.30 eV, and at 3.47 eV all of them do, a spread of 0.18 eV. By axis, it is first reached at 3.47 eV across c and 3.30 eV along c.", "Up to 10 eV, the mean ε₂, smoothed by 0.1 eV, has peaks of 4.2 at 5.2 eV, 2.0 at 6.0 eV and 6.7 at 8.3 eV.", "The mean index rises by 0.0482 from 656 to 486 nm, for an Abbe number of 18.8, which doesn't count, since with the flip of a spin the crystal could absorb some of that light across its band gap.", "Sunlight (AM1.5G) offers 52.7 mA/cm² above the band gap of 0.83 eV, of which a film 500 nm thick on a mirror, with no reflection at its front, absorbs 0.7 by direct transitions. With only the radiative loss of a perfect absorber with that gap, a film's efficiency would be 0.3%.", "The remaining notes are on the crystal's structure and ground state.", "The magnetic order is undecided, since the lowest states are too close to rank with confidence.", "The gap depends on the order: in r²SCAN+rVV10 and on the same k-points, another state, with opposed spins and no net moment, has a gap that is 0.09 eV wider.", "In r²SCAN+rVV10, a gap as narrow as this crystal's is often half the real one, or less.", "By the formula's charges, its Sn has a partly filled s shell, so in the real crystal those ions may split into two valences, and have no moments. In our tests the lowest forms of BaBiO₃, SrBiO₃ and BiO₂ had two Bi sites and no moments."]}, "run_times": {"this_property": ["HSE06 single point with band energies (18 atoms, 32 k-points, bands at 3 k-points, spin-polarised): 84 s on 16 vCPUs (Intel Xeon).", "r²SCAN+rVV10 single point with independent-particle optics (18 atoms, 108 k-points, 158 bands, k·p interpolation between the k-points, spin-polarised): 54 s on 16 vCPUs (Intel Xeon).", "r²SCAN+rVV10 single point with independent-particle optics (18 atoms, 108 k-points, 1 k-point for the optics, 36 empty bands, spin-polarised): 30 s on 16 vCPUs (Intel Xeon).", "Together these used 45 vCPU-minutes."]}}